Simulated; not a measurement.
{"formula": "La2MnRh4Ge3", "space_group": "P-4m2", "property": "orbital make-up of the electronic states", "method": {"name": "r²SCAN, with Löwdin's projections of the states", "program": "our DFT code", "known_error": "In our tests on 61 crystals, our DFT code and VASP agreed within 0.05 eV on a centre and 1 point on a share nine times in ten, but another choice of orbitals often changes a share by 10 to 60% of itself, and typically moves a centre by 0.1 eV, or by 0.3 for an early metal's d and 0.7 for a metal's p."}, "notes": ["Our DFT code projects the states on free atoms' orbitals, made orthogonal by Löwdin's method, and our own script averages over energy, so counts and shares are approximate.", "A shell's centre is the mean energy of the middle 80% of its filled states, over all its element's atoms, and its marks are the means around their 10% and 90% points. Its count includes its share of the bonds, so a formally empty shell has one too.", "Energies are from the Fermi level, and states are counted down to −12 eV, or −17 for La 5d, Ge 4s and Ge 4p. A shell may have gaps between its marks, so its centre is a mean and needn't be a level. Weight in a distant band can pull a mark far out, and the centre too.", "Densities of states are of both spins, and are converged to about 5%, except beside narrow peaks and in dips. Those at the Fermi level are averaged over about 0.1 eV, so beside a steep edge they take in its tail.", "The rest of the states lies in shells that aren't named, such as most elements' outer s, or in no orbital, as between the atoms. Most metals' empty p shells aren't projected on, so their neighbours' counts and shares take in part of that weight.", "The d shell of La is wide enough to take in part of the neighbours' states, so its weight in the filled states and at the Fermi level can be too high.", "The f shell of La is empty in the free atom, so its count is mixed in from other states, and its weight in the filled states and at the Fermi level depends much on the projection.", "The remaining notes are on the crystal's structure and ground state.", "r²SCAN can give a metal moments that are too large, or that the real one lacks, and can choose the wrong order."], "structure": {"cell": {"a": 4.224, "c": 10.419}, "sites": [["La", "2g", 0, 0.5, 0.2504], ["Mn", "1a", 0, 0, 0], ["Rh", "1c", 0.5, 0.5, 0.5], ["Rh", "1d", 0, 0, 0.5], ["Rh", "2g", 0, 0.5, 0.8672], ["Ge", "1b", 0.5, 0.5, 0], ["Ge", "2g", 0, 0.5, 0.6264]], "relaxed_in": "r²SCAN", "starting_structure": "a calculated one from the Alexandria database"}, "values": {"filled_shells": {"La 5d": {"electrons_per_atom": 2.1, "centre_eV": -2.62, "lower_mark_eV": -7.2, "upper_mark_eV": -0.3}, "La 4f": {"electrons_per_atom": 0.2, "centre_eV": -1.95, "lower_mark_eV": -4.6, "upper_mark_eV": -0.2}, "Mn 3d": {"electrons_per_atom": 5.5, "centre_eV": -3.05, "lower_mark_eV": -4.3, "upper_mark_eV": -1.3}, "Rh 4d": {"electrons_per_atom": 8.4, "centre_eV": -2.74, "lower_mark_eV": -4.5, "upper_mark_eV": -1.3}, "Ge 4s": {"electrons_per_atom": 1.4, "centre_eV": -9.18, "lower_mark_eV": -9.8, "upper_mark_eV": -4.9}, "Ge 4p": {"electrons_per_atom": 2.8, "centre_eV": -3.41, "lower_mark_eV": -5.1, "upper_mark_eV": -0.7}}, "states_at_the_fermi_level_per_eV_per_atom": 0.57, "mean_states_per_eV_per_atom_in_ranges_from_the_fermi_level": {"−1.5 to 0 eV": 0.61, "−0.3 to 0 eV": 0.6, "0 to 0.3 eV": 0.47, "0 to 1.5 eV": 0.59}, "shares_at_the_fermi_level_percent": {"Rh 4d": 31, "La 5d": 24, "Ge 4p": 24, "Mn 3d": 7, "La 4f": 3, "Ge 4s": 2, "the rest": 8}, "states_at_the_fermi_level_per_eV_per_atom_of_its_element": {"La 5d": 0.69, "La 4f": 0.082, "Mn 3d": 0.4, "Rh 4d": 0.44, "Ge 4s": 0.046, "Ge 4p": 0.46}}, "ground_state": {"method": "r²SCAN", "program": "our DFT code", "energy_above_hull_meV_per_atom": 0, "magnetic_order": "antiferromagnetic"}, "notes_on_the_results": {"notes": ["Within 1.5 eV of the Fermi level the density of states, per eV and atom and averaged over about 0.1 eV, is highest (1.08) at the lower end of that range. Within 1.5 eV of the Fermi level it is lowest (0.42) at −0.75 eV."]}, "run_times": {"this_property": ["Our DFT code, r²SCAN single point with density of states (20 atoms, 6×6×6 k-mesh, 12×12×12 k-mesh for the density of states, spin-polarised): 6.0 min on 16 vCPUs (AMD EPYC)."]}}